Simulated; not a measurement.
{"formula": "Cs2Ba2(CO3)3", "space_group": "I2_13", "property": "phonon spectrum", "method": {"name": "harmonic phonons by finite displacements in r²SCAN", "program": "The DFT code for the forces and phonopy 4.13 for the dynamical matrices, with our own scripts for the force constants, their interpolation and the sums", "known_error": "In our tests of r²SCAN on insulators without moments, the highest optical frequency at Γ, without any longitudinal shift, was typically 1.3% from the measured one (91 crystals) and the entropy at 298 K 1.2% (62), with nine in ten within about 6 and 4%, but one soft polar mode was 30% too low. Those tests had phonopy's usual interpolation, and not this one, which hasn't been tested against measurement. It's least sure for the softest sound waves, which it can make too stiff or too soft, and so for the displacements, above all in layers, chains or molecules."}, "notes": ["The force constants are from frozen waves at 3 distinct wavevectors, on a superlattice that is at least 17 Å across.", "The LO–TO splitting is from Born charges and ε∞ found by perturbation theory with r²SCAN.", "The optical frequencies at Γ are without the shift of the longitudinal modes.", "The sums over the modes are given whether or not the crystal survives to each temperature, and leave out anharmonicity and thermal expansion.", "An instability between the calculated wavevectors could be missed, as could a weak one to a uniform strain.", "The Debye temperature is that of a Debye spectrum with the same mean frequency, and can lie far from the usual one, which rests on the sound waves.", "The remaining notes are on the crystal's structure and ground state.", "The gap in r²SCAN is typically 20 to 30% too narrow, by our tests."], "values": {"has_imaginary_modes": false, "highest_frequency_cm-1": 1488, "optical_frequencies_at_gamma_cm-1": [36, 36, 36, 58, 58, 58, 58, 62, 62, 62, 66, 66, 69, 69, 69, 82, 96, 96, 96, 110, 110, 110, 112, 112, 122, 122, 122, 126, 126, 126, 137, 137, 137, 147, 147, 147, 147, 154, 154, 156, 156, 156, 158, 158, 158, 181, 181, 181, 181, 184, 184, 204, 204, 204, 212, 212, 212, 688, 688, 689, 689, 689, 691, 693, 693, 693, 695, 695, 695, 869, 869, 869, 871, 871, 871, 1070, 1070, 1070, 1071, 1072, 1072, 1400, 1400, 1400, 1401, 1401, 1421, 1431, 1431, 1431, 1472, 1472, 1472], "highest_longitudinal_frequency_at_gamma_cm-1": 1484, "frequencies_at_zone_boundary_cm-1": {"H": [30, 30, 40, 42, 42, 42, 43, 43, 49, 49, 49, 64, 64, 64, 66, 80, 80, 80, 89, 89, 89, 108, 108, 110, 110, 110, 115, 115, 115, 119, 120, 120, 131, 139, 139, 139, 141, 141, 151, 151, 151, 155, 155, 155, 159, 159, 159, 160, 186, 186, 186, 195, 195, 198, 198, 198, 212, 217, 217, 217, 689, 689, 689, 690, 690, 692, 692, 692, 694, 694, 694, 700, 869, 869, 871, 871, 871, 873, 1070, 1070, 1070, 1072, 1072, 1072, 1397, 1397, 1397, 1415, 1415, 1415, 1421, 1435, 1435, 1487, 1487, 1487], "N": [32, 34, 42, 45, 48, 48, 49, 50, 54, 54, 57, 63, 63, 65, 68, 71, 77, 78, 81, 88, 93, 94, 105, 105, 113, 113, 114, 119, 120, 122, 123, 126, 127, 135, 138, 142, 143, 146, 148, 150, 151, 153, 153, 156, 158, 162, 163, 170, 172, 177, 183, 183, 193, 197, 199, 208, 213, 214, 226, 231, 689, 689, 689, 689, 689, 691, 691, 693, 694, 694, 696, 699, 869, 869, 870, 871, 872, 872, 1070, 1071, 1071, 1071, 1071, 1072, 1395, 1395, 1400, 1406, 1407, 1418, 1431, 1445, 1446, 1479, 1481, 1486]}, "dispersion_cm-1": {"(ζ, 0, 0)": {"ζ = 0": [0, 0, 0, 36, 36, 36, 58, 58, 58, 58, 62, 62, 63, 67, 67, 69, 69, 70, 82, 96, 96, 96, 110, 110, "…", 1421, 1431, 1431, 1468, 1472, 1472, 1484], "ζ = 1/2*": [24, 24, 37, 42, 44, 47, 48, 49, 55, 57, 59, 62, 63, 63, 65, "…", 1434, 1448, 1479, 1484, 1486], "ζ = 1": [30, 30, 39, 42, 42, 42, 43, 43, 49, 49, 49, 64, 64, 64, 66, 80, 80, 80, 89, 89, 89, 108, 108, 110, 110, 110, 115, 115, 115, 119, 120, 120, 131, "…", 1397, 1397, 1397, 1415, 1415, 1415, 1421, 1435, 1435, 1487, 1487, 1487]}, "(ζ, ζ, 0)": {"ζ = 0": [0, 0, 0, 36, 36, 36, 58, 58, 58, 58, 62, 62, 63, 67, 67, 69, 69, 70, 82, 96, 96, 96, 110, 110, "…", 1421, 1431, 1431, 1468, 1472, 1472, 1484], "ζ = 1/4*": [18, 25, 36, 40, 41, 43, 52, 53, 54, 57, 60, 61, 63, 64, 66, "…", 1437, 1456, 1474, 1481, 1484], "ζ = 1/2": [32, 34, 42, 45, 48, 48, 49, 50, 54, 54, 57, 63, 63, 65, 68, "…", 1445, 1446, 1479, 1481, 1486]}, "(ζ, ζ, ζ)": {"ζ = 0": [0, 0, 0, 36, 36, 36, 58, 58, 58, 58, 62, 62, 63, 67, 67, 69, 69, 70, 82, 96, 96, 96, 110, 110, "…", 1421, 1431, 1431, 1468, 1472, 1472, 1484], "ζ = 1/2*": [43, 43, 46, 46, 47, 47, 50, 50, 55, 55, 56, 56, 65, 65, 72, 72, 78, 78, 87, 87, 92, 92, 100, 100, 112, 112, 117, 117, 120, 120, "…", 1404, 1404, 1406, 1406, 1445, 1445, 1459, 1459, 1486, 1486], "ζ = 1": [30, 30, 39, 42, 42, 42, 43, 43, 49, 49, 49, 64, 64, 64, 66, 80, 80, 80, 89, 89, 89, 108, 108, 110, 110, 110, 115, 115, 115, 119, 120, 120, 131, "…", 1397, 1397, 1397, 1415, 1415, 1415, 1421, 1435, 1435, 1487, 1487, 1487]}}, "density_of_states": {"bin_width_cm-1": 100, "percent_of_modes": [23, 34, 6, 0, 0, 0, 12, 0, 6, 0, 6, 0, 0, 2, 10]}, "mean_frequency_cm-1": 463, "mean_frequency_by_element_cm-1": {"Cs": 63, "Ba": 100, "C": 992, "O": 456}, "debye_temperature_of_the_mean_frequency_K": 888, "widest_gap_cm-1": 444, "branch_groups": [{"branches": 60, "range_cm-1": [0, 244], "kinetic_energy_percent": {"O": 54, "Ba": 20, "Cs": 20}}, {"branches": 12, "range_cm-1": [688, 700], "kinetic_energy_percent": {"O": 93}}, {"branches": 6, "range_cm-1": [869, 873], "kinetic_energy_percent": {"C": 81, "O": 19}}, {"branches": 6, "range_cm-1": [1070, 1072], "kinetic_energy_percent": {"O": 100}}, {"branches": 12, "range_cm-1": [1394, 1488], "kinetic_energy_percent": {"C": 73, "O": 27}}], "zero_point_energy_meV_per_atom": 86.1, "vibrational_free_energy_meV_per_atom": {"50 K": 85, "100 K": 81, "200 K": 65, "298 K": 40, "600 K": -66, "1000 K": -259}, "vibrational_entropy_J_per_K_mol_atoms": {"50 K": 4.3, "100 K": 11.0, "200 K": 20.4, "298 K": 26.9, "600 K": 40.3, "1000 K": 51.7}, "isochoric_heat_capacity_J_per_K_mol_atoms": {"50 K": 6.9, "100 K": 11.9, "200 K": 15.2, "298 K": 17.2, "600 K": 21.2, "1000 K": 23.3}, "isochoric_specific_heat_at_298_K_J_per_g_K": 0.382, "mean_on_site_force_constant_N_per_m": {"Cs": 38, "Ba": 103, "C": 868, "O": 359}, "rms_displacement_along_one_axis_at_298_K_Å": {"Cs": 0.148, "Ba": 0.111, "C": 0.114, "O": 0.154}, "rms_displacement_along_one_axis_at_0_K_Å": {"Cs": 0.049, "Ba": 0.04, "C": 0.057, "O": 0.074}}, "structure": {"cell": {"a": 10.364}, "sites": [["Cs", "8a", 0.0594, 0.0594, 0.0594], ["Ba", "8a", 0.2902, 0.2902, 0.2902], ["C", "12b", 0.4103, 0, 0.25], ["O", "12b", 0.2851, 0, 0.25], ["O", "24c", 0.0283, 0.1065, 0.7672]], "relaxed_in": "r²SCAN", "starting_structure": "a calculated one from the Materials Project"}, "ground_state": {"method": "r²SCAN", "program": "dft", "energy_above_hull_meV_per_atom": 0, "magnetic_order": "none"}, "notes_on_the_results": {"notes": ["For the interpolation, each force constant, apart from the dipoles' part, which is summed by Ewald's method, is shared among its pair's periodic images, with weights that fall as the seventh power of their distance, and the shares are then adjusted to meet Born and Huang's conditions of rotational invariance and zero stress. That leaves the modes at the superlattice's own wavevectors as they were calculated.", "The zone's boundary is listed only where a wave doubles the cell. The softest mode there has 74% of its kinetic energy on Cs and 17% on O. Cs moves furthest.", "The dispersion's lines are in the reciprocal axes of the conventional cell, and run from Γ up to the wave that doubles the primitive cell. A point with * is interpolated, which is least sure for the lowest branches, and can make a real mode imaginary, or an imaginary one real. At ζ = 0 the longitudinal modes have their shift for that direction. Only the lowest and the highest modes are listed, and … stands for the rest."]}, "run_times": {"this_property": ["r²SCAN single point (32 atoms, 32 k-points): 28 s on 4 vCPUs (AMD EPYC).", "r²SCAN single point, 76 runs: from 12 s (32 atoms, 32 k-points) to 34 s (64 atoms, 16 k-points) on 16 vCPUs, summing to 29 min.", "r²SCAN DFPT permittivity and Born charges with their ground state (32 atoms, 3×3×3 k-mesh, further k-points of its own for the field's response): 17 s on 16 vCPUs (AMD EPYC).", "phonopy, phonon spectrum and thermal properties from given force constants (32 atoms): 10 s on 4 vCPUs (Intel Xeon).", "phonopy, phonon spectrum and thermal properties from given force constants (32 atoms): 30 s on 1 vCPU (Intel Xeon).", "phonopy, phonon density of states from given force constants (32 atoms): 4 s on 1 vCPU (Intel Xeon).", "phonopy, phonon dispersion from given force constants (32 atoms): 1 s on 1 vCPU (Intel Xeon).", "Together these used 7.9 vCPU-hours."]}}